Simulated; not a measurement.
{"formula": "Y2ScPd9", "space_group": "P4/mmm", "property": "Bader charges", "method": {"name": "r²SCAN, with Bader's analysis of the density", "program": "our DFT code", "known_error": "In our tests on over 100 crystals, our DFT code's and VASP's mean charges of an element differed by 0.01 e in the median, and by about 0.3 e at most, in perchlorates, where our DFT code's match a calculation with all the electrons."}, "notes": ["Sites are numbered by element in the order of the structure's list, and are given only where an element's atoms differ by 0.05 e or more.", "A Bader charge is not an oxidation state: in a salt it's usually smaller, and in an alloy it also counts how the atoms share the space.", "Our own script averages the atoms' charges, and gives any maximum of the density on a bond between two like atoms of a non-metal or metalloid to those atoms.", "Electrons between the atoms, as in an electride, count as an atom's unless the density has a maximum there."], "values": {"mean_charges_e": {"Y": 1.73, "Sc": 1.67, "Pd": -0.57}, "charges_of_unlike_sites_e": {"Pd1": -0.51, "Pd2": -0.57, "Pd3": -0.59, "Pd4": -0.57}, "mean_basin_volumes_Å3": {"Y": 13.1, "Sc": 10.0, "Pd": 18.2}}, "structure": {"cell": {"a": 4.064, "c": 12.122}, "sites": [["Y", "2g", 0, 0, 0.3294], ["Sc", "1a", 0, 0, 0], ["Pd", "1c", 0.5, 0.5, 0], ["Pd", "2e", 0, 0.5, 0.5], ["Pd", "2h", 0.5, 0.5, 0.33], ["Pd", "4i", 0, 0.5, 0.1584]], "relaxed_in": "r²SCAN", "starting_structure": "a calculated one from the Alexandria database"}, "ground_state": {"method": "r²SCAN", "program": "our DFT code", "energy_above_hull_meV_per_atom": 4, "magnetic_order": "none"}, "run_times": {"this_property": ["Our DFT code, r²SCAN single point with Bader charges (12 atoms, 432 k-points): 35 s on 4 vCPUs (AMD EPYC)."]}}